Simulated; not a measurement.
{"reaction": "NbHF4 → NbF3 + HF", "what": "Reductive elimination of H–F from tetrafluorohydridoniobium, in the gas", "about": "Each species is calculated as one uncharged molecule in vacuum, in its lowest form found, whatever its form in a real solid, liquid or vapour. Molecules are chosen to fill series, and some have never been made.", "series": ["Reductive elimination of H–F from MHF4, in the gas", "Reductive elimination of H–X from NbHX4, in the gas"], "method": {"program": "The DFT code, in Gaussian basis sets, with all electrons and scalar relativity (X2C).", "structures": "Shapes, conformers and spins were searched with the learned potential OrbMol-v2. The lowest few of each spin were then relaxed in PBE0-D3(BJ), which also gave the harmonic vibrations. That used x2c-TZVPPall on C and H, and the energies' basis on other atoms.", "energies": "Single points on those structures, each with a search for lower electronic states, in x2c-TZVPPall (quadruple zeta from K on) with added diffuse functions, and with no counterpoise correction. Open shells are unrestricted, and so is a singlet where that lowers it. Each species has the spin that is lowest in ωB97M-V, which is the main method. ωB97M(2) is a double hybrid. Its second-order term can fail badly for a partly filled d shell, above all in the first row.", "CCSD(T)": "On restricted Hartree–Fock orbitals, in x2c-TZVPPall, plus MP2's change on going to x2c-QZVPPall with added diffuse functions. Hf to Hg instead have cc-pwCVTZ-PP and cc-pwCVQZ-PP, with core potentials. The valence is correlated, with any shells just under it, and the rest is frozen. It isn't extrapolated to a complete basis.", "thermal_terms": "An ideal gas at 1 bar, of rigid rotors with PBE0-D3(BJ)'s unscaled harmonic vibrations. The entropy of modes under about 100 cm⁻¹ is damped by Grimme's formula. Only one conformer counts, so entropies and free energies of floppy molecules are rough. All the methods share these terms, and the spin–orbit shift.", "charges_and_bond_orders": "Intrinsic charges and spin populations come from the DFT code's own form of intrinsic atomic orbitals, and bond orders are Wiberg–Mayer indices in similar orbitals.", "spin_orbit_coupling": "Its shift is that of self-consistent two-component PBE0, in a triple-zeta basis with spin–orbit core potentials on heavy atoms. A light degenerate radical has its first-order lowering instead, and a free F, Cl or Br atom has its hydride's shift plus that lowering (an atom's from the DFT code's built-in PBE atom)."}, "check_against_measurements": "This reaction counts as unchecked, as the check had too few cases like it. On 16 measured enthalpies of reductive elimination (of H2, CH4, SiH4 or a halogen, mostly from groups 13 and 14), ωB97M-V is off by a mean of 11 kJ/mol (3.7%), and passes the marks that were set beforehand.", "check_of_the_search": "Of 139 random reactions that were searched again, with 2.5 times the effort and other random starts, 0 of 263 species and 2 of 32 saddles came out over 4 kJ/mol lower. The largest fall in a barrier was 41 kJ/mol (13%). The reaction enthalpies moved by a mean of 0.1 kJ/mol (0.04%). That leaves out 1 whose repeat hadn't ended.", "doubts": ["Some of these results are doubtful; see the notes after them."], "products_less_reactants": {"enthalpy_at_298_K_kJ_per_mol": {"ωB97M-V": 218.4, "PBE0-D3(BJ)": 216.1, "r²SCAN-D4": 249.6, "ωB97M(2)": 222.2, "CCSD(T)": 218.3}, "agreement": "The 5 values agree on its sign. They span 34 kJ/mol, or 15% of ωB97M-V's.", "its_parts_kJ_per_mol": {"ωB97M-V electronic energy": 217.6, "spin–orbit shift": -0.5, "PBE0-D3(BJ) zero-point energy": -4.7, "heating to 298 K": 6.0}, "PBE0-D3(BJ)_entropy_at_298_K_J_per_mol_K": 165, "ωB97M-V_Gibbs_energy_at_1_bar_kJ_per_mol": {"298 K": 169, "500 K": 137, "700 K": 105}, "D3(BJ)_dispersion's_part_of_PBE0's_value_kJ_per_mol": 3.5}, "barrier": {"path": "One step, in the reactant's spin, in which a hydrogen moves from the centre to the ligand, which leaves. No other mechanism was searched, and one may be faster. No saddle in the product's spin was searched, nor the crossing to it, so the real rate may be higher or lower by powers of ten.", "search": "It's the lowest found in 16 tries with the learned potential OrbMol-v2, refined in PBE0-D3(BJ). It was followed downhill to both sides in PBE0-D3(BJ) too.", "check_against_measurements": "This reaction counts as unchecked, as the check had too few cases like it. A check on 9 measured activation energies (of β-hydride elimination from alkyls of B, Al and Ga, and of the decay of SiH4, Si2H6 and GeH4) missed its marks, as only 5 gave a saddle in PBE0. With ωB97M-V added for such saddles, 9 of the same cases give one, and ωB97M-V is off by a mean of 10 kJ/mol (6.3%), and most on Si2H6, whose saddle lies under its products. Its changes between like molecules are 83% off, and too few are clear for a verdict.", "notes": ["The saddle is a singlet, and leads to products of that spin or to their complex. Reaching the triplet product needs a change of spin, and a saddle in that spin may lie lower."], "from_the_separate_reactants_to_the_saddle_without_tunnelling": {"enthalpy_at_298_K_kJ_per_mol": {"ωB97M-V": 218.5, "PBE0-D3(BJ)": 225.8, "r²SCAN-D4": 238.9, "ωB97M(2)": 223.3, "CCSD(T)": 221.1}, "agreement": "The 5 values agree on its sign. They span 20 kJ/mol, or 9% of ωB97M-V's.", "its_parts_kJ_per_mol": {"ωB97M-V electronic energy": 224.3, "spin–orbit shift": -0.3, "PBE0-D3(BJ) zero-point energy": -6.0, "heating to 298 K": 0.5}, "PBE0-D3(BJ)_entropy_at_298_K_J_per_mol_K": 11, "ωB97M-V_Gibbs_energy_at_1_bar_kJ_per_mol": {"298 K": 215, "500 K": 213, "700 K": 212}, "D3(BJ)_dispersion's_part_of_PBE0's_value_kJ_per_mol": 0.2}, "saddle_in_PBE0-D3(BJ)": {"imaginary_wavenumber_cm⁻¹": 473, "breaking": [{"bond": "Nb–H", "length_Å": 1.969, "order": 0.4}, {"bond": "Nb–F", "length_Å": 2.186, "order": 0.4}], "forming": [{"bond": "F–H", "length_Å": 1.061, "order": 0.44}], "moving_hydrogen's_intrinsic_charge_e": 0.33, "centre's_intrinsic_charge_e": 1.5, "atoms_Å": "Nb 0.000 0.000 0.000; H -1.938 -0.120 -0.326; F 1.123 -1.193 -0.842; F 0.215 1.616 -0.861; F -2.042 0.704 0.334; F -0.095 -0.527 1.764"}}, "rates": {"method": "Transition-state theory for this one path, with no tunnelling or recrossing. It's capped where the step or its reverse would outrun the collisions of hard spheres 5 Å across. No saddle in the product's spin was searched, nor the crossing to it, so the real rate may be higher or lower by powers of ten. It's the forward rate alone, in the high-pressure limit, so a small molecule at a reactor's pressure can be far slower, and a surface far faster. The rates aren't checked against measurements, and an error of 10 kJ/mol changes one 8-fold at 300 °C. The methods share their entropies, whose error can be tenfold too, and isn't in the spread.", "200 °C": {"log10_of_the_rate_per_s": {"ωB97M-V": -10.6, "PBE0-D3(BJ)": -11.4, "r²SCAN-D4": -12.8, "ωB97M(2)": -11.1, "CCSD(T)": -10.9}, "spread_across_methods_in_powers_of_ten": 2.3, "in_ωB97M-V": {"set_by": "the saddle", "ΔH_kJ_per_mol": 218, "log10_of_the_prefactor_of_exp(−ΔH/RT)_per_s": 13.5}}, "300 °C": {"log10_of_the_rate_per_s": {"ωB97M-V": -6.3, "PBE0-D3(BJ)": -7.0, "r²SCAN-D4": -8.2, "ωB97M(2)": -6.7, "CCSD(T)": -6.5}, "spread_across_methods_in_powers_of_ten": 1.9, "in_ωB97M-V": {"set_by": "the saddle", "ΔH_kJ_per_mol": 218, "log10_of_the_prefactor_of_exp(−ΔH/RT)_per_s": 13.5}}, "400 °C": {"log10_of_the_rate_per_s": {"ωB97M-V": -3.3, "PBE0-D3(BJ)": -3.8, "r²SCAN-D4": -4.9, "ωB97M(2)": -3.7, "CCSD(T)": -3.5}, "spread_across_methods_in_powers_of_ten": 1.6, "in_ωB97M-V": {"set_by": "the saddle", "ΔH_kJ_per_mol": 217, "log10_of_the_prefactor_of_exp(−ΔH/RT)_per_s": 13.6}}}, "species": [{"species": "NbHF4", "name": "tetrafluorohydridoniobium", "formula": "HF4Nb", "spin": "singlet", "starts_relaxed": {"by the learned potential": 16, "by DFT, until clearly higher": 3}, "in_PBE0-D3(BJ)": {"bonds_to_the_centre": [{"ligand": "H", "count": 1, "distances_Å": {"Nb–H": 1.73}, "bond_order": 0.87, "relaxed_force_constant_N_per_m": 212, "ligand's_intrinsic_charge_e": -0.17}, {"ligand": "F", "count": 2, "distances_Å": {"Nb–F": 1.858}, "bond_order": 0.84, "relaxed_force_constant_N_per_m": 440, "ligand's_intrinsic_charge_e": -0.46}, {"ligand": "F", "count": 2, "distances_Å": {"Nb–F": 1.833}, "bond_order": 0.87, "relaxed_force_constant_N_per_m": 474, "ligand's_intrinsic_charge_e": -0.43}], "angles_degrees": {"F–Nb–F": [95, 124, 161], "F–Nb–H": [80, 118]}, "centre's_charge_e": {"intrinsic": 1.94, "Bader": 2.86}, "dipole_moment_D": 0.2, "highest_filled_level_eV": -9.83, "orbital_gap_eV": 6.83, "zero_point_energy_kJ_per_mol": 43.4, "entropy_at_298_K_J_per_mol_K": 334, "strongest_harmonic_infrared_bands_[cm⁻¹,km/mol]": [[220, 33], [707, 334], [723, 55], [782, 244], [1921, 139]], "atoms_Å": "Nb 0.000 0.000 0.000; H -1.157 -0.905 -0.913; F 1.139 -1.188 -0.863; F 0.729 1.491 -0.779; F -1.560 0.859 0.530; F 0.415 -0.597 1.683"}}, {"species": "NbF3", "name": "niobium trifluoride", "formula": "F3Nb", "spin": "triplet", "⟨S²⟩_in_ωB97M-V": 2.003, "spins_tried": ["singlet", "triplet"], "electronic_energies_of_other_low_spins_over_this_one_kJ_per_mol": {"broken-symmetry singlet (a mixture of spins, with ⟨S²⟩ = 0.54 in ωB97M-V)": {"ωB97M-V": 6.4, "PBE0-D3(BJ)": 15.4, "r²SCAN-D4": 9.3, "ωB97M(2)": 10.4}}, "starts_relaxed": {"by the learned potential": 34, "by DFT, until clearly higher": 10}, "in_PBE0-D3(BJ)": {"bonds_to_the_centre": [{"ligand": "F", "count": 1, "distances_Å": {"Nb–F": 1.853}, "bond_order": 0.86, "relaxed_force_constant_N_per_m": 435, "ligand's_intrinsic_charge_e": -0.48}, {"ligand": "F", "count": 2, "distances_Å": {"Nb–F": 1.878}, "bond_order": 0.82, "relaxed_force_constant_N_per_m": 287, "ligand's_intrinsic_charge_e": -0.51}], "angles_degrees": {"F–Nb–F": [105, 128]}, "centre's_charge_e": {"intrinsic": 1.49, "Bader": 2.05}, "centre's_intrinsic_spin_population": 1.96, "dipole_moment_D": 1.1, "highest_filled_level_eV": -6.22, "orbital_gap_eV": 3.48, "zero_point_energy_kJ_per_mol": 13.9, "entropy_at_298_K_J_per_mol_K": 325, "strongest_harmonic_infrared_bands_[cm⁻¹,km/mol]": [[117, 12], [175, 6], [597, 195], [660, 1], [710, 241]], "atoms_Å": "Nb 0.000 0.000 0.000; F -0.389 0.864 -1.593; F -1.142 -0.271 1.466; F 1.622 -0.798 0.506"}}, {"species": "HF", "name": "hydrogen fluoride", "formula": "HF", "smiles": "F", "spin": "singlet"}], "notes_on_the_results": {"doubts": ["In ωB97M-V the broken-symmetry singlet (a mixture of spins, with ⟨S²⟩ = 0.54 in ωB97M-V) of NbF3 is only 6 kJ/mol higher, which is too little to be sure of its spin."]}, "run_times": ["search over shapes, conformers and spins, with the learned potential OrbMol-v2, 3 runs (2 to 6 atoms): 10 to 17 s each on 4 vCPUs (AMD EPYC).", "PBE0-D3(BJ) relaxations and vibrations, in the DFT code, 3 runs (2 to 6 atoms): 4 to 915 s each on 4 vCPUs (AMD EPYC).", "single points in four functionals, with PBE0's charges and bond orders, in the DFT code, 5 runs (2 to 6 atoms): 9 to 115 s each on 4 vCPUs (AMD EPYC).", "PBE0 single points without and with spin–orbit coupling, in the DFT code, 4 runs (2 to 6 atoms): 3 to 24 s each on 4 vCPUs (AMD EPYC).", "CCSD(T) in a triple-zeta basis, and MP2 in a quadruple-zeta one, in the DFT code, 3 runs (4 to 6 atoms): 26 to 71 s each on 8 vCPUs (AMD EPYC).", "CCSD(T) in a triple-zeta basis, and MP2 in a quadruple-zeta one, in the DFT code (2 atoms): 3 s on 4 vCPUs (AMD EPYC).", "search for the saddle point, with the learned potential OrbMol-v2 (6 atoms): 45 s on 4 vCPUs (AMD EPYC).", "PBE0-D3(BJ) saddle search and vibrations, in the DFT code (6 atoms): 198 s on 4 vCPUs (AMD EPYC)."]}